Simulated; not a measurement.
{"material": "amorphous SiO₂/largely crystalline HfO₂ with an oxide layer of 50% Be and 50% Sn", "family": "dipole layers between amorphous silica and largely crystalline hafnia", "design": {"dopant": "Sn", "codopant": "Be", "share": 50}, "added_cations_1e14_per_cm2": {"Be": 3.63, "Sn": 3.63}, "method": "Learned potentials made this structure. NEP89 quenched the two films, and PET-MAD relaxed them, and then, with every mass set to 25 u, melted the middle of the stack at 5000 K, held it at 3200 K for 4.5 ps, cooled it to 1400 K in 9 ps and then to 100 K, and relaxed it. r²SCAN at 500 eV (PAW, Γ point, dipole correction) then relaxed it for up to 12 steps, towards 0.12 eV/Å. Atoms tagged 0 stayed where the potentials put them, and those tagged 2 moved as one body. The undoped stacks' and crystalline oxides' values were calculated beforehand in the DFT code, with the same PAW files. A threshold shift is the vacuum step of a blank, which is the same stack with a layer of HfO₂, less this stack's.", "check_against_measurements": "This method missed its check: for six elements, differences between mean shifts were 0.32 V off, where 0.25 was allowed and predicting no change gives 0.44. That supports a large change's direction, and not its size. The other quantities are unchecked. No measured shift was compared for Be. No measured shift was compared for Sn.", "limits": "There is no silicon channel, gate metal or fixed charge, and the layer was put at the interface by hand. The potentials have no explicit long-range electrostatics. PET-MAD's energies favour large dipoles more than r²SCAN's do, so it probably exaggerates differences between layers. The slab's free faces can set its gap. The melt's height is fixed by an assumed volume for each oxide, which the added thickness mostly repeats.", "note": "This is one small glass. Its step scatters from glass to glass by 0.6 to 1.2 V, depending on the layer, so only the mean of many is a prediction. A state's shares are as the DFT code divides it among the atoms, and another division would give other shares.", "zero_of_the_shifts": "The blank only adds HfO₂ to HfO₂, which should shift nothing, yet its vacuum step lies 0.26 ± 0.05 V from that of the stack with no layer, for an unknown cause. So the zero of these shifts is unsure by about that much, and those from the blank were mostly more negative than the measured ones.", "threshold_shift_of_all_cells_V": {"mean": -0.002, "standard_error": 0.074, "cells": 120, "mean_from_the_stack_with_no_layer": 0.257}, "r2SCAN": {"vacuum_step_hafnia_less_silica_eV": -1.675, "slab_gap_eV": 3.694, "highest_filled_state_shares": {"O": 0.95, "Si": 0.03, "Hf": 0.01, "Sn": 0.01, "Be": 0.01}, "lowest_empty_state_shares": {"O": 0.59, "Si": 0.03, "Hf": 0.05, "Sn": 0.32, "Be": 0.01}, "threshold_shift_V": 1.221, "largest_force_left_eV_per_angstrom": 0.101, "dopants": {"Be": {"effective_coordination_number": 3.01, "oxygen_bond_angstrom": 1.579, "share_of_its_oxygens_on_Si": 0.45, "share_of_its_oxygens_on_Hf": 0.73}, "Sn": {"effective_coordination_number": 4.83, "oxygen_bond_angstrom": 2.019, "share_of_its_oxygens_on_Si": 0.47, "share_of_its_oxygens_on_Hf": 0.47}}, "Si_O_Si_bridges": 40, "oxygens_on_one_Si": 16, "O_O_bonds": 0}, "structure_from_the_learned_potentials": {"cell_angstrom": [10.5, 10.5, 29.0], "elements": "O O Si Si Si O O O Si O O Si O O Si O Si O Si Si O O O O O Si O Si O O O O Si O Si Si O O Si O O O O Si O O O O O O Si O O Si O O O O O O Si O Si O Si Si O O O Si Si O O O O O O O Hf O O Hf O Hf O Hf Hf O Hf O Hf Hf O O Hf O O O Hf O O O O O O Hf O O Hf O O Hf O O Hf O Hf O Hf O Hf Hf Hf O Hf O Hf O O O Hf O O O O O O O O O Hf O O Hf O O O Sn O O Be Sn O O Sn O O O O Be O Sn Be Be", "tags": "11100011100110011011101000011110000000100010011110101111001111101011100022111121112122111221121122212221122111211111211112212211121212112211111211111111111111111111", "positions_angstrom": [[3.7, 0.457, 10.459], [1.257, 0.11, 10.925], [9.619, 7.287, 15.868], [5.177, 0.056, 7.107], [10.236, 8.836, 7.493], [8.065, 0.122, 8.806], [3.226, 3.795, 12.469], [10.303, 10.328, 13.235], [7.651, 1.072, 11.859], [1.141, 4.42, 7.887], [4.697, 5.555, 5.926], [1.865, 3.117, 11.91], [0.184, 3.678, 15.282], [2.021, 5.082, 5.522], [1.091, 3.98, 6.32], [9.363, 6.456, 11.743], [6.213, 9.797, 13.935], [6.965, 6.523, 7.07], [8.977, 9.911, 9.939], [4.757, 4.044, 9.53], [1.186, 6.282, 9.738], [5.476, 10.496, 8.67], [8.03, 6.713, 9.446], [4.266, 1.364, 6.708], [8.49, 2.088, 7.077], [3.159, 6.142, 6.052], [2.283, 10.496, 5.736], [5.15, 0.932, 9.93], [9.355, 7.057, 18.682], [2.031, 2.509, 10.412], [3.251, 4.63, 9.487], [9.384, 10.019, 6.697], [2.674, 8.983, 6.25], [4.204, 9.258, 6.828], [2.622, 1.268, 6.72], [8.585, 3.684, 6.734], [8.774, 4.814, 7.914], [2.877, 6.382, 7.64], [2.255, 0.979, 9.936], [6.706, 0.15, 6.501], [2.934, 7.616, 5.368], [1.292, 8.655, 7.082], [0.687, 4.196, 11.919], [8.154, 0.487, 7.228], [1.854, 2.555, 6.142], [8.301, 8.781, 10.872], [4.95, 2.442, 9.392], [5.096, 0.473, 14.113], [5.356, 4.362, 11.003], [9.471, 7.399, 7.3], [4.652, 4.534, 12.454], [7.084, 4.106, 6.143], [6.812, 6.743, 11.712], [1.066, 5.09, 15.461], [6.262, 0.758, 11.089], [5.601, 8.693, 12.893], [10.009, 3.853, 5.887], [5.543, 4.683, 8.29], [2.317, 9.944, 13.436], [4.489, 6.142, 12.7], [8.171, 7.164, 10.972], [1.679, 7.744, 12.179], [1.17, 0.297, 12.567], [2.164, 1.002, 8.28], [5.824, 7.073, 12.934], [2.068, 5.464, 8.703], [8.978, 0.656, 11.016], [7.606, 0.116, 13.323], [7.78, 2.574, 12.312], [8.352, 6.4, 7.932], [6.032, 5.204, 6.816], [10.206, 9.215, 9.074], [9.354, 3.449, 21.987], [1.848, 10.31, 21.368], [9.806, 1.92, 20.09], [8.233, 6.483, 16.256], [1.498, 1.866, 12.882], [1.458, 5.886, 14.104], [3.291, 8.71, 21.817], [9.773, 0.697, 17.937], [7.675, 4.298, 19.892], [0.398, 1.912, 16.521], [9.933, 8.793, 23.632], [5.612, 3.854, 20.335], [1.879, 1.715, 23.293], [3.06, 1.673, 21.63], [8.148, 2.133, 18.63], [4.922, 5.791, 20.636], [6.317, 7.143, 16.269], [4.108, 3.492, 21.783], [8.666, 1.53, 21.782], [0.654, 0.321, 19.693], [0.18, 8.942, 19.338], [6.79, 4.866, 22.528], [5.88, 0.101, 20.652], [2.727, 8.648, 15.668], [9.745, 7.143, 21.746], [7.192, 7.856, 23.558], [5.916, 6.73, 22.606], [5.074, 9.497, 19.113], [9.859, 10.284, 21.492], [1.484, 3.665, 21.494], [1.96, 8.761, 23.447], [7.035, 1.979, 20.549], [1.786, 2.862, 17.77], [0.606, 7.036, 23.207], [1.702, 6.925, 21.508], [2.005, 1.911, 19.953], [6.104, 7.641, 19.497], [2.233, 5.176, 19.55], [1.872, 5.14, 23.516], [5.979, 3.644, 15.82], [0.099, 6.052, 16.378], [6.886, 8.622, 17.707], [3.556, 1.795, 18.044], [7.285, 3.483, 17.384], [8.699, 5.353, 21.748], [6.765, 6.145, 18.317], [0.839, 3.593, 19.473], [6.386, 6.619, 14.353], [0.839, 6.99, 19.539], [3.003, 5.286, 21.808], [0.491, 3.498, 23.188], [4.614, 7.311, 17.795], [8.362, 8.653, 22.153], [9.875, 1.533, 23.475], [3.187, 8.826, 17.995], [10.118, 5.194, 19.95], [2.192, 0.088, 18.315], [7.359, 10.446, 22.151], [3.515, 5.508, 17.77], [9.895, 5.324, 23.528], [9.787, 3.434, 17.963], [5.376, 8.501, 21.37], [7.374, 6.94, 21.091], [2.836, 8.323, 19.926], [3.921, 6.876, 22.868], [4.287, 0.134, 22.055], [2.432, 4.874, 16.288], [7.688, 9.174, 20.026], [8.549, 5.252, 18.258], [4.59, 1.597, 19.886], [4.428, 3.863, 18.707], [0.667, 10.383, 23.081], [5.151, 5.331, 16.34], [2.018, 1.124, 15.818], [5.618, 3.842, 13.595], [3.461, 0.006, 15.098], [4.402, 10.341, 16.972], [2.013, 7.109, 17.9], [5.929, 10.021, 17.743], [0.764, 6.12, 11.657], [4.615, 2.389, 16.448], [6.939, 0.658, 18.199], [1.545, 8.007, 14.104], [9.436, 1.535, 15.092], [7.804, 3.619, 14.709], [9.673, 8.748, 16.571], [6.494, 9.049, 15.318], [9.182, 0.408, 14.033], [10.082, 7.704, 14.384], [8.829, 9.044, 18.314], [7.131, 3.439, 13.337], [9.214, 3.068, 14.815]]}, "structure_after_r2SCAN": {"cell_angstrom": [10.5, 10.5, 29.0], "elements": "O O Si Si Si O O O Si O O Si O O Si O Si O Si Si O O O O O Si O Si O O O O Si O Si Si O O Si O O O O Si O O O O O O Si O O Si O O O O O O Si O Si O Si Si O O O Si Si O O O O O O O Hf O O Hf O Hf O Hf Hf O Hf O Hf Hf O O Hf O O O Hf O O O O O O Hf O O Hf O O Hf O O Hf O Hf O Hf O Hf Hf Hf O Hf O Hf O O O Hf O O O O O O O O O Hf O O Hf O O O Sn O O Be Sn O O Sn O O O O Be O Sn Be Be", "tags": "11100011100110011011101000011110000000100010011110101111001111101011100022111121112122111221121122212221122111211111211112212211121212112211111211111111111111111111", "positions_angstrom": [[3.694, 0.483, 10.462], [1.217, 0.233, 10.909], [9.712, 7.631, 15.785], [5.177, 0.056, 7.107], [10.236, 8.836, 7.493], [8.065, 0.122, 8.806], [3.272, 3.922, 12.453], [10.271, 10.579, 13.227], [7.672, 1.222, 11.785], [1.141, 4.42, 7.887], [4.697, 5.555, 5.926], [1.917, 3.253, 11.863], [0.24, 3.974, 15.236], [2.021, 5.082, 5.522], [1.091, 3.98, 6.32], [9.4, 6.533, 11.753], [6.182, 10.024, 13.793], [6.965, 6.523, 7.07], [9.003, 9.961, 9.937], [4.751, 4.074, 9.527], [1.181, 6.336, 9.69], [5.476, 10.496, 8.67], [8.047, 6.748, 9.447], [4.266, 1.364, 6.708], [8.49, 2.088, 7.077], [3.159, 6.142, 6.052], [2.283, 10.496, 5.736], [5.137, 0.956, 9.914], [9.414, 7.488, 18.598], [2.084, 2.584, 10.393], [3.249, 4.673, 9.513], [9.384, 10.019, 6.697], [2.674, 8.983, 6.25], [4.204, 9.258, 6.828], [2.622, 1.268, 6.72], [8.585, 3.684, 6.734], [8.774, 4.814, 7.914], [2.877, 6.382, 7.64], [2.265, 1.042, 9.928], [6.706, 0.15, 6.501], [2.934, 7.616, 5.368], [1.292, 8.655, 7.082], [0.753, 4.347, 11.881], [8.154, 0.487, 7.228], [1.854, 2.555, 6.142], [8.345, 8.844, 10.896], [4.916, 2.472, 9.399], [5.057, 0.7, 13.903], [5.382, 4.46, 10.967], [9.471, 7.399, 7.3], [4.678, 4.696, 12.402], [7.084, 4.106, 6.143], [6.851, 6.834, 11.715], [1.114, 5.377, 15.452], [6.278, 0.852, 11.053], [5.619, 8.864, 12.788], [10.009, 3.853, 5.887], [5.543, 4.683, 8.29], [2.299, 10.13, 13.378], [4.509, 6.303, 12.651], [8.21, 7.229, 10.961], [1.763, 7.88, 12.085], [1.137, 0.483, 12.535], [2.164, 1.002, 8.28], [5.842, 7.243, 12.884], [2.068, 5.464, 8.703], [8.989, 0.756, 10.962], [7.604, 0.313, 13.271], [7.794, 2.724, 12.251], [8.352, 6.4, 7.932], [6.032, 5.204, 6.816], [10.206, 9.215, 9.074], [9.435, 3.891, 21.89], [1.929, 10.752, 21.271], [9.895, 2.349, 19.991], [8.296, 6.89, 16.162], [1.519, 2.032, 12.85], [1.563, 6.108, 14.084], [3.372, 9.152, 21.719], [9.81, 1.039, 17.874], [7.749, 4.775, 19.828], [0.474, 2.198, 16.422], [10.014, 9.235, 23.534], [5.692, 4.301, 20.244], [1.96, 2.157, 23.196], [3.141, 2.115, 21.533], [8.202, 2.548, 18.516], [5.002, 6.229, 20.542], [6.363, 7.517, 16.209], [4.189, 3.934, 21.686], [8.746, 1.972, 21.685], [0.736, 0.737, 19.615], [0.272, 9.352, 19.256], [6.87, 5.308, 22.43], [5.956, 0.532, 20.556], [2.879, 8.901, 15.572], [9.826, 7.585, 21.648], [7.272, 8.298, 23.461], [5.997, 7.172, 22.509], [5.173, 9.94, 19.002], [9.94, 10.727, 21.394], [1.565, 4.107, 21.396], [2.041, 9.203, 23.35], [7.124, 2.406, 20.421], [1.807, 3.159, 17.674], [0.686, 7.478, 23.109], [1.783, 7.367, 21.411], [2.081, 2.337, 19.867], [6.203, 8.084, 19.399], [2.301, 5.594, 19.458], [1.952, 5.582, 23.419], [6.039, 4.067, 15.72], [0.135, 6.362, 16.346], [6.988, 9.063, 17.592], [3.643, 2.191, 17.948], [7.332, 3.931, 17.314], [8.78, 5.795, 21.65], [6.844, 6.58, 18.227], [0.907, 4.0, 19.367], [6.395, 6.855, 14.326], [0.899, 7.402, 19.452], [3.083, 5.728, 21.71], [0.572, 3.94, 23.09], [4.7, 7.737, 17.737], [8.442, 9.095, 22.056], [9.956, 1.975, 23.378], [3.267, 9.236, 17.908], [10.203, 5.62, 19.846], [2.261, 0.491, 18.226], [7.439, 10.888, 22.054], [3.588, 5.933, 17.716], [9.976, 5.766, 23.431], [9.837, 3.833, 17.882], [5.456, 8.943, 21.272], [7.456, 7.397, 21.006], [2.944, 8.757, 19.836], [4.002, 7.318, 22.771], [4.368, 0.576, 21.957], [2.45, 5.194, 16.328], [7.776, 9.624, 19.912], [8.628, 5.67, 18.16], [4.66, 2.01, 19.797], [4.47, 4.274, 18.646], [0.748, 10.825, 22.984], [5.174, 5.719, 16.303], [2.067, 1.432, 15.667], [5.674, 4.057, 13.543], [3.489, 0.278, 14.988], [4.449, 10.751, 16.86], [2.078, 7.534, 17.815], [6.004, 10.446, 17.63], [0.806, 6.268, 11.609], [4.697, 2.816, 16.361], [6.971, 1.124, 18.028], [1.694, 8.192, 14.008], [9.448, 1.834, 15.044], [7.879, 3.932, 14.607], [9.772, 9.111, 16.451], [6.403, 9.349, 15.223], [9.167, 0.682, 14.019], [10.227, 7.974, 14.304], [8.932, 9.471, 18.191], [7.188, 3.638, 13.264], [9.272, 3.369, 14.762]]}, "run_times": ["melt and quench of 2 cells with the learned potential PET-MAD, 64 runs (164 atoms): 2,167 to 7,486 s each on 4 vCPUs (AMD EPYC, Intel Xeon).", "r²SCAN relaxation, 128 runs (164 atoms): 135 to 988 s each on 16 vCPUs (AMD EPYC, Intel Xeon).", "HSE06 single point, 4 runs (164 atoms): 730 to 1,393 s each on 16 vCPUs (AMD EPYC, Intel Xeon)."]}